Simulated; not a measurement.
{"formula": "CaSc3Pd8", "space_group": "R3m", "property": "optical response and colour of a metal", "method": {"name": "r²SCAN", "program": "dft", "known_error": "In our tests on 21 metals, its reflectance near 633 nm missed the measured one by 4 percentage points in the median, but by 19 to 28 in copper, TiN and AuAl₂, and in an earlier test by 38 in VN."}, "notes": ["The spectrum is that of independent particles, without local fields or spin–orbit coupling. The free electrons' damping isn't calculated, but taken as 0.1 eV. The transitions between bands are smeared by 0.1 eV, and their lifetimes, which would smooth peaks and dips, are left out.", "A reflectance is a flat surface's at normal incidence, and the colour is that of its mirror reflection in daylight. They and ε are means over polarisations. The film is free-standing and has that mean ε, and the sunlight is AM1.5G. The sphere is far smaller than the wavelength, and a value for a range is a mean over photon energy. The dip is the lowest clear local minimum from 390 to 750 nm, and its place is only rough.", "The lowest plasmon is taken as the first energy at which ε₁ rises through zero with an ε₂ under 2, or under 5 if that zero is sharp. The strongest peak of energy loss can lie far higher. Over 8 eV ε₁ often grazes zero, so the plasmon can be many eV wide, and another zero could have counted. Its energy hasn't been tested against measurement."], "values": {"unscreened_plasma_energy_of_free_electrons_eV": 3.33, "polarisation_of_plasmon_and_onset": "none, as they are those of the mean ε", "lowest_plasmon_eV": 8.58, "interband_onset_eV": null, "reflectance_percent": {"450 nm": 58, "550 nm": 60, "633 nm": 59, "650 nm": 59}, "permittivity_at_633_nm": {"ε1": -3.9, "ε2": 23}, "dip_in_reflectance": {"wavelength_nm": 480, "reflectance_percent": 56}, "interband_ε2": {"0.5 eV": 96, "0.75 eV": 54, "1 eV": 38, "1.25 eV": 34, "1.5 eV": 26, "2 eV": 23, "3 eV": 12, "5 eV": 6.7}, "plasmonic_quality_−ε1/ε2_at_633_nm": 0.17, "colour_CIELAB": {"L*": 82, "a*": 1, "b*": 2, "C*": 2}, "sunlight_absorbed_by_an_opaque_piece_percent": 37, "daylight_through_a_10_nm_film_percent": 22, "width_of_hyperbolic_range_eV": 0.0, "absorption_of_a_small_sphere_in_water_um2_per_um3": {"400 to 700 nm": 15, "700 to 1350 nm": 4.9}, "mean_interband_ε2_from_800_to_2500_nm": 46}, "structure": {"cell": {"a": 5.302, "c": 25.983}, "sites": [["Ca", "3a", 0, 0, 0], ["Sc", "3a", 0, 0, 0.1266], ["Sc", "3a", 0, 0, 0.498], ["Sc", "3a", 0, 0, 0.6205], ["Pd", "3a", 0, 0, 0.3121], ["Pd", "3a", 0, 0, 0.8122], ["Pd", "9b", 0.1658, 0.8342, 0.3973], ["Pd", "9b", 0.1677, 0.8323, 0.8939]], "relaxed_in": "r²SCAN", "starting_structure": "a guess, made by putting other elements into a known structure and scaling its cell"}, "ground_state": {"method": "r²SCAN", "program": "dft", "energy_above_hull_meV_per_atom": 192, "magnetic_order": "none"}, "notes_on_the_results": {"notes": ["The free electrons' plasma energy is 3.33 eV (3.3 across c and 3.4 along c). With the transitions between bands, the lowest plasmon lies at 8.58 eV, where the mean ε₁ rises through zero and ε₂, with the free electrons' part, is 1.3.", "The mean ε₂ of the transitions between bands is already over 1 at 0.3 eV, the lowest energy that is looked at, so no onset is given. A clear window, in which it stays under 1 just above the plasmon, is looked for only where the plasmon lies under 5 eV.", "The absorption of a small sphere of it in water has no strong, clear peak between 0.5 and 5 eV, but rises to 78 μm² per μm³ by 5 eV. The sphere's plasmon needs ε₁ near −3.5 and a small ε₂."]}, "run_times": {"this_property": ["r²SCAN single point with independent-particle optics (12 atoms, 256 k-points, 218 bands, k·p interpolation between the k-points): 5.9 min on 4 vCPUs (Intel Xeon)."]}}